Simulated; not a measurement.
{"material": "amorphous SiO₂/largely crystalline HfO₂ with an oxide layer of 75% Sn and 25% Nb", "family": "dipole layers between amorphous silica and largely crystalline hafnia", "design": {"dopant": "Sn", "codopant": "Nb", "share": 25}, "added_cations_1e14_per_cm2": {"Nb": 1.81, "Sn": 5.44}, "method": "Learned potentials made this structure. NEP89 quenched the two films, and PET-MAD relaxed them, and then, with every mass set to 25 u, melted the middle of the stack at 5000 K, held it at 3200 K for 4.5 ps, cooled it to 1400 K in 9 ps and then to 100 K, and relaxed it. r²SCAN at 500 eV (PAW, Γ point, dipole correction) then relaxed it for up to 12 steps, towards 0.12 eV/Å. Atoms tagged 0 stayed where the potentials put them, and those tagged 2 moved as one body. The undoped stacks' and crystalline oxides' values were calculated beforehand in the DFT code, with the same PAW files. A threshold shift is the vacuum step of a blank, which is the same stack with a layer of HfO₂, less this stack's.", "check_against_measurements": "This method missed its check: for six elements, differences between mean shifts were 0.32 V off, where 0.25 was allowed and predicting no change gives 0.44. That supports a large change's direction, and not its size. The other quantities are unchecked. No measured shift was compared for Nb. No measured shift was compared for Sn.", "limits": "There is no silicon channel, gate metal or fixed charge, and the layer was put at the interface by hand. The potentials have no explicit long-range electrostatics. PET-MAD's energies favour large dipoles more than r²SCAN's do, so it probably exaggerates differences between layers. The slab's free faces can set its gap. The melt's height is fixed by an assumed volume for each oxide, which the added thickness mostly repeats.", "note": "This is one small glass. Its step scatters from glass to glass by 0.6 to 1.2 V, depending on the layer, so only the mean of many is a prediction. A state's shares are as the DFT code divides it among the atoms, and another division would give other shares.", "zero_of_the_shifts": "The blank only adds HfO₂ to HfO₂, which should shift nothing, yet its vacuum step lies 0.26 ± 0.05 V from that of the stack with no layer, for an unknown cause. So the zero of these shifts is unsure by about that much, and those from the blank were mostly more negative than the measured ones. This layer's mean shift is negative from the blank and positive from the stack with no layer, so the calculation doesn't show which way it moves a threshold.", "threshold_shift_of_all_cells_V": {"mean": -0.129, "standard_error": 0.076, "cells": 112, "mean_from_the_stack_with_no_layer": 0.129}, "r2SCAN": {"vacuum_step_hafnia_less_silica_eV": -1.972, "slab_gap_eV": 2.999, "highest_filled_state_shares": {"O": 0.96, "Si": 0.03, "Hf": 0.0, "Sn": 0.0, "Nb": 0.0}, "lowest_empty_state_shares": {"O": 0.44, "Si": 0.01, "Hf": 0.09, "Sn": 0.16, "Nb": 0.3}, "threshold_shift_V": 0.353, "largest_force_left_eV_per_angstrom": 0.145, "dopants": {"Nb": {"effective_coordination_number": 4.54, "oxygen_bond_angstrom": 1.94, "share_of_its_oxygens_on_Si": 0.1, "share_of_its_oxygens_on_Hf": 0.8}, "Sn": {"effective_coordination_number": 4.87, "oxygen_bond_angstrom": 2.016, "share_of_its_oxygens_on_Si": 0.44, "share_of_its_oxygens_on_Hf": 0.52}}, "Si_O_Si_bridges": 42, "oxygens_on_one_Si": 13, "O_O_bonds": 0}, "structure_from_the_learned_potentials": {"cell_angstrom": [10.5, 10.5, 30.0], "elements": "O O O O O O Si Si O Si Si O Si Si O O O Si O O O O O Si O Si O O O O O O Si O O Si Si Si O Si O O O O Si O O O Si O O Si Si Si O Si O O O Si O Si O O O Si O O O Si O O O Hf O Hf O O Hf O O O O O Hf Hf O O O O O O Hf O Hf O O O O Hf O O O O O O Hf Hf Hf Hf O O Hf O O O Hf Hf O O O Hf O O O Hf Hf Hf O Hf O O O Hf Hf O O Hf O O O O O Hf O O Sn O O O Nb O O O O O Sn Sn Sn O O Sn O O Sn O Nb O O", "tags": "0100101101011100000011111000011001011101100101010000111000100011111111112112211222121222121121121111222111121211222221222121222221211211121121111111111111111111111111111", "positions_angstrom": [[6.141, 8.973, 7.576], [9.77, 8.204, 12.461], [9.391, 1.949, 9.336], [10.166, 5.298, 6.53], [1.114, 8.208, 10.382], [6.963, 2.756, 8.688], [8.318, 3.187, 9.461], [8.458, 9.02, 12.101], [1.742, 6.793, 5.758], [4.448, 8.829, 10.758], [8.683, 5.002, 7.136], [7.611, 7.862, 11.316], [6.48, 2.688, 11.721], [1.834, 1.594, 12.233], [5.403, 3.307, 6.73], [3.148, 7.397, 7.934], [1.824, 9.548, 8.259], [3.17, 6.574, 6.53], [3.683, 3.306, 8.708], [4.172, 9.455, 9.325], [5.677, 9.567, 11.45], [5.257, 2.61, 10.686], [8.185, 5.674, 12.803], [3.816, 3.222, 10.332], [4.611, 7.259, 10.481], [0.199, 6.823, 6.28], [8.494, 9.266, 6.852], [4.538, 7.1, 5.801], [6.724, 8.22, 5.28], [2.693, 2.336, 11.051], [9.484, 3.979, 14.286], [7.877, 6.436, 6.914], [0.592, 8.653, 8.846], [1.321, 3.452, 15.16], [10.077, 9.801, 9.329], [9.031, 0.388, 9.808], [1.544, 9.197, 11.645], [0.367, 9.371, 16.141], [7.638, 0.006, 9.09], [7.057, 6.495, 11.999], [3.281, 7.679, 14.479], [3.407, 5.007, 6.781], [8.854, 4.558, 8.709], [0.964, 5.526, 13.452], [5.357, 8.448, 6.219], [6.205, 3.693, 12.942], [4.016, 9.436, 6.561], [1.117, 0.278, 11.513], [8.147, 7.855, 6.07], [7.968, 3.675, 6.45], [6.979, 1.038, 6.743], [7.304, 10.127, 7.563], [0.559, 3.977, 13.805], [5.045, 5.759, 10.159], [4.994, 10.002, 13.967], [4.506, 4.257, 7.697], [0.11, 7.644, 7.682], [5.345, 5.358, 8.61], [5.842, 6.856, 13.008], [3.329, 9.028, 8.009], [9.567, 7.525, 5.302], [6.842, 2.643, 7.078], [7.877, 3.148, 11.017], [7.512, 9.557, 13.376], [3.177, 9.128, 11.695], [6.08, 10.274, 12.853], [3.884, 4.8, 10.792], [0.809, 2.812, 12.69], [6.499, 5.543, 10.823], [8.46, 5.266, 14.353], [9.137, 6.584, 14.986], [8.766, 10.436, 11.351], [10.351, 3.648, 24.718], [0.126, 9.326, 19.35], [9.805, 9.513, 14.918], [10.35, 10.339, 23.192], [5.1, 9.22, 22.905], [3.632, 1.78, 18.989], [1.922, 6.894, 20.584], [5.099, 6.498, 22.706], [5.1, 3.969, 22.896], [6.848, 3.649, 24.715], [9.808, 2.97, 18.8], [8.6, 9.224, 22.9], [8.627, 7.217, 20.727], [6.85, 5.087, 23.186], [10.352, 6.455, 24.658], [10.348, 1.205, 24.669], [6.652, 10.475, 21.143], [1.599, 9.219, 22.901], [9.741, 5.384, 20.826], [3.304, 5.315, 20.982], [1.599, 7.746, 24.289], [3.419, 10.432, 21.117], [5.102, 9.346, 20.548], [8.601, 3.974, 22.904], [1.711, 10.245, 15.973], [9.439, 1.523, 16.208], [7.183, 4.799, 15.248], [5.249, 6.187, 20.483], [5.107, 1.248, 22.708], [8.6, 6.501, 22.703], [3.347, 8.895, 24.72], [0.093, 7.951, 20.952], [3.753, 7.776, 20.618], [1.652, 0.178, 18.786], [3.012, 3.992, 19.129], [1.6, 2.5, 24.294], [5.552, 8.511, 17.136], [5.099, 7.748, 24.292], [4.147, 4.318, 14.482], [5.488, 7.002, 18.557], [10.352, 5.085, 23.186], [3.35, 6.452, 24.662], [1.604, 6.496, 22.703], [10.348, 8.896, 24.716], [3.35, 10.333, 23.191], [10.459, 3.0, 16.975], [6.849, 6.455, 24.66], [6.85, 8.897, 24.718], [8.601, 1.254, 22.708], [1.972, 1.232, 20.54], [1.602, 3.967, 22.9], [3.476, 5.02, 17.266], [3.351, 3.646, 24.717], [3.351, 5.085, 23.187], [8.599, 7.751, 24.288], [5.101, 2.501, 24.29], [3.352, 1.204, 24.661], [8.493, 4.115, 19.771], [1.596, 1.247, 22.711], [7.055, 5.338, 21.015], [1.561, 7.974, 18.801], [6.85, 10.339, 23.193], [4.575, 6.316, 14.358], [10.499, 0.39, 20.856], [9.48, 7.101, 18.695], [8.6, 2.501, 24.295], [1.506, 5.541, 19.069], [7.607, 2.44, 20.278], [6.854, 1.206, 24.669], [5.344, 3.358, 16.597], [6.793, 1.326, 15.011], [5.782, 5.162, 17.469], [10.047, 9.601, 17.481], [6.541, 1.241, 12.403], [3.161, 3.478, 16.03], [1.866, 2.949, 17.602], [1.425, 8.816, 13.284], [0.784, 7.727, 16.056], [3.283, 0.455, 17.655], [2.667, 0.998, 13.479], [3.616, 1.506, 16.18], [3.984, 9.473, 16.397], [5.518, 6.759, 16.04], [1.853, 3.104, 20.46], [0.182, 7.323, 13.979], [8.228, 0.127, 15.53], [3.092, 9.719, 14.432], [6.575, 7.85, 20.75], [10.382, 5.038, 16.924], [6.131, 3.128, 14.807], [7.176, 9.378, 16.607], [4.817, 9.868, 18.636], [8.405, 0.74, 20.592], [7.574, 4.88, 18.225], [0.444, 6.555, 17.746], [8.65, 9.381, 19.843], [5.008, 4.52, 19.274]]}, "structure_after_r2SCAN": {"cell_angstrom": [10.5, 10.5, 30.0], "elements": "O O O O O O Si Si O Si Si O Si Si O O O Si O O O O O Si O Si O O O O O O Si O O Si Si Si O Si O O O O Si O O O Si O O Si Si Si O Si O O O Si O Si O O O Si O O O Si O O O Hf O Hf O O Hf O O O O O Hf Hf O O O O O O Hf O Hf O O O O Hf O O O O O O Hf Hf Hf Hf O O Hf O O O Hf Hf O O O Hf O O O Hf Hf Hf O Hf O O O Hf Hf O O Hf O O O O O Hf O O Sn O O O Nb O O O O O Sn Sn Sn O O Sn O O Sn O Nb O O", "tags": "0100101101011100000011111000011001011101100101010000111000100011111111112112211222121222121121121111222111121211222221222121222221211211121121111111111111111111111111111", "positions_angstrom": [[6.141, 8.973, 7.576], [10.244, 8.586, 12.449], [9.391, 1.949, 9.336], [10.166, 5.298, 6.53], [1.126, 8.249, 10.381], [6.963, 2.756, 8.688], [8.315, 3.187, 9.467], [8.73, 9.114, 12.076], [1.742, 6.793, 5.758], [4.383, 8.807, 10.775], [8.683, 5.002, 7.136], [8.078, 7.851, 11.274], [6.502, 2.59, 11.756], [2.007, 1.62, 12.345], [5.403, 3.307, 6.73], [3.148, 7.397, 7.934], [1.824, 9.548, 8.259], [3.17, 6.574, 6.53], [3.683, 3.306, 8.708], [4.172, 9.455, 9.325], [5.658, 9.436, 11.527], [5.292, 2.468, 10.697], [8.472, 5.598, 12.607], [3.896, 3.18, 10.332], [4.573, 7.23, 10.513], [0.199, 6.823, 6.28], [8.494, 9.266, 6.852], [4.538, 7.1, 5.801], [6.724, 8.22, 5.28], [2.738, 2.359, 11.085], [9.784, 4.199, 14.436], [7.877, 6.436, 6.914], [0.592, 8.653, 8.846], [1.611, 3.777, 15.38], [10.077, 9.801, 9.329], [9.044, 0.405, 9.774], [1.434, 9.211, 11.769], [0.568, 9.747, 16.161], [7.638, 0.006, 9.09], [7.348, 6.538, 11.896], [3.673, 7.821, 14.669], [3.407, 5.007, 6.781], [8.854, 4.558, 8.709], [1.27, 5.65, 13.501], [5.357, 8.448, 6.219], [6.167, 3.611, 12.955], [4.016, 9.436, 6.561], [1.161, 0.346, 11.727], [8.147, 7.855, 6.07], [7.968, 3.675, 6.45], [6.979, 1.038, 6.743], [7.304, 10.127, 7.563], [0.866, 4.123, 13.955], [5.124, 5.774, 10.172], [5.307, 10.013, 14.122], [4.506, 4.257, 7.697], [0.11, 7.644, 7.682], [5.345, 5.358, 8.61], [6.226, 6.942, 12.995], [3.329, 9.028, 8.009], [9.567, 7.525, 5.302], [6.842, 2.643, 7.078], [7.858, 3.14, 11.021], [7.696, 9.446, 13.289], [3.101, 9.108, 11.687], [6.264, 10.153, 12.851], [4.068, 4.731, 10.839], [1.094, 2.878, 12.95], [6.639, 5.687, 10.734], [8.72, 5.438, 14.202], [9.311, 6.854, 14.726], [8.861, 10.549, 11.338], [10.577, 4.302, 24.927], [0.325, 9.916, 19.495], [9.956, 10.178, 15.067], [10.575, 10.992, 23.402], [5.326, 9.874, 23.115], [3.836, 2.165, 19.13], [2.11, 7.48, 20.78], [5.325, 7.152, 22.916], [5.326, 4.622, 23.106], [7.073, 4.303, 24.925], [10.25, 3.786, 19.08], [8.825, 9.877, 23.109], [8.838, 7.852, 20.957], [7.075, 5.741, 23.396], [10.578, 7.108, 24.867], [10.573, 1.859, 24.879], [6.87, 11.121, 21.334], [1.824, 9.872, 23.11], [10.098, 6.006, 21.177], [3.505, 5.941, 21.184], [1.824, 8.4, 24.499], [3.641, 11.03, 21.328], [5.314, 9.955, 20.745], [8.826, 4.627, 23.113], [1.97, 10.526, 16.085], [9.653, 2.024, 16.877], [7.376, 5.112, 15.042], [5.465, 6.783, 20.69], [5.333, 1.901, 22.918], [8.825, 7.154, 22.913], [3.572, 9.548, 24.929], [0.312, 8.604, 21.124], [3.953, 8.378, 20.801], [1.811, 0.72, 18.913], [3.222, 4.616, 19.357], [1.825, 3.153, 24.504], [5.815, 8.91, 17.304], [5.325, 8.401, 24.502], [4.438, 4.666, 14.668], [5.714, 7.461, 18.764], [10.577, 5.739, 23.396], [3.576, 7.105, 24.871], [1.83, 7.149, 22.913], [10.574, 9.549, 24.926], [3.575, 10.986, 23.401], [10.732, 3.63, 17.224], [7.074, 7.109, 24.87], [7.076, 9.55, 24.928], [8.826, 1.907, 22.918], [2.222, 1.784, 20.676], [1.827, 4.62, 23.109], [3.82, 5.481, 17.446], [3.576, 4.3, 24.926], [3.576, 5.738, 23.396], [8.824, 8.404, 24.498], [5.327, 3.155, 24.5], [3.578, 1.858, 24.87], [8.832, 4.762, 20.026], [1.821, 1.9, 22.921], [7.341, 6.003, 21.191], [1.734, 8.52, 18.974], [7.076, 10.992, 23.403], [5.105, 6.593, 14.533], [10.712, 1.001, 21.031], [9.613, 7.478, 18.977], [8.826, 3.154, 24.504], [1.743, 6.128, 19.213], [7.983, 3.046, 20.408], [7.08, 1.86, 24.878], [5.688, 3.784, 16.751], [7.251, 1.749, 15.046], [6.031, 5.567, 17.736], [10.295, 9.792, 17.578], [6.646, 1.145, 12.415], [3.453, 3.918, 16.263], [2.132, 3.555, 17.839], [1.698, 8.96, 13.543], [0.895, 8.087, 16.071], [3.506, 0.836, 17.808], [2.977, 1.051, 13.512], [3.836, 1.935, 16.379], [4.24, 9.834, 16.55], [5.975, 7.138, 16.253], [2.218, 3.65, 20.725], [0.554, 7.428, 14.068], [8.522, 0.688, 16.011], [3.371, 9.849, 14.557], [6.772, 8.474, 20.943], [10.645, 5.656, 17.0], [6.303, 3.429, 14.885], [7.417, 9.913, 16.981], [5.029, 10.297, 18.799], [8.642, 1.319, 20.814], [7.842, 5.318, 18.426], [0.596, 7.149, 17.938], [8.856, 9.982, 19.997], [5.233, 5.033, 19.562]]}, "run_times": ["melt and quench of 2 cells with the learned potential PET-MAD, 64 runs (169 atoms): 3,264 to 5,570 s each on 4 vCPUs (AMD EPYC, Intel Xeon).", "r²SCAN relaxation, 126 runs (169 atoms): 157 to 1,310 s each on 16 vCPUs (AMD EPYC, Intel Xeon).", "HSE06 single point, 3 runs (169 atoms): 434 to 859 s each on 16 vCPUs (AMD EPYC, Intel Xeon)."]}